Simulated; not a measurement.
{"step": "CH3C(C)O* → CH3CO* + C*", "face": "Ir(111)", "about": "Part of a network of reactions for the thermal atomic layer deposition of Ir on itself. The slab was cut from the crystal at rev-vdW-DF2's lattice (a = 3.859 Å), and is 11.1 Å thick, with its lowest 67% of atoms held. In rev-vdW-DF2's tests of this slab with Cl, CO and an adatom, a finer k-mesh than the energies' moved an energy of adsorption by up to 0.02 eV (1.0%), a wider cell (where the site was the same) by 0.05 eV (2.3%), and more held layers by 0.06 eV (2.9%), where the percentages are of those energies' mean size.", "method": "Plane-wave PAW DFT in our DFT code. rev-vdW-DF2 made the structures and vibrations, from starts that learned potentials proposed, and r²SCAN+rVV10, optB88-vdW and RPBE are single points on those structures. optB88-vdW is close kin to rev-vdW-DF2, so their agreement shows little, and RPBE has no dispersion, so it binds large fragments too weakly. A star marks what is adsorbed. Each fragment is alone in its cell on a clean face, where a film that grows is crowded and rough. Energies are electronic, with no zero-point energy unless they say so. The slab is Ir96, with its lowest 64 atoms held, in a cell of 1.03 nm² by 27.5 Å, with a dipole correction. Its k-mesh is 2×2 shifted for structures and 3×3 shifted for energies, which are extrapolated from a Gaussian smearing of 0.2 eV. Each energy had a search for lower electronic states. rev-vdW-DF2's also tested for a magnet, and the other methods have spin only where it found one. Wavenumbers are with the slab held still, so by the reduced mass the stretch of a bond to one of its atoms is too low, by up to about half where that atom is much the lighter. Reactants and products are each at their lowest found, and apart, from runs that aren't among those timed here. Atoms count as bonded within 1.22 times the sum of their covalent radii plus 0.1 Å, and hollows of different stacking aren't told apart.", "search": "The learned potential PET-MAD began 18 scans and 40 guesses with the bonds half made, and refined the lowest, which it also tried at 24 other places. Another learned potential climbed from 32 copies of the lowest tops. DFT tried 2 of the lowest paths, and a lower one may exist. Moves between sites and conformers are taken to be faster than the step. One calculator jumped between all these structures, which is the likely cause of any warning on its trajectory's energy.", "known_errors": ["Against 15 barriers of small molecules on Ru, Rh, Ir and NiAl, derived from measurements (three are those of functionals that match molecular beams, one of them RPBE), the mean absolute error was 0.41 eV (46% of the mean size) in rev-vdW-DF2, 0.50 (55%) in r²SCAN+rVV10, 0.35 (39%) in optB88-vdW and 0.16 (18%) in RPBE. On average rev-vdW-DF2 put the 7 from the gas 0.56 eV (77%) too low, the 5 splittings on the surface 0.29 eV (31%) too low and the 3 recombinations 0.28 eV (22%) too high. In rev-vdW-DF2, 29 differences between them of over 0.2 eV (0.87 on average) were 58% off, and 86% had the right sign. So rev-vdW-DF2 missed our pass mark (0.2 eV and 25%, with differences under 50% off and 85% right in sign). RPBE met it. Trends between faces are barely tested. No measured case had a halogen, a precursor or a large ligand, or was on Mo or a silicide.", "A random 162 steps were searched again on PET-MAD alone, about three times as hard and from another seed. In rev-vdW-DF2 its top was over 0.1 eV lower (about 14% of a typical barrier) in 24, and that much higher in 11. Only 10 of the lower ones were converged saddles that lead to the products, and those were at most 0.5 eV lower.", "As a test of the program alone, VASP made r²SCAN+rVV10 single points on the same structures for 1099 steps of smaller fragments without spin. Its barriers differed from our DFT code's by a mean 0.004 eV (0.6% of their mean size), and by at most 0.03."], "outcome": "The top is a saddle that was converged on DFT's forces, with a negative curvature along its mode. DFT relaxations from its two sides gave the structures before and after it. Those could stop at 0.05 eV/Å, so either may be a shelf and no true minimum.", "top_above_the_reactants_eV": {"rev-vdW-DF2": 0.63, "r²SCAN+rVV10": 0.52, "optB88-vdW": 0.71, "RPBE": 0.95, "range": "0.43 eV, 61% of their mean size (0.19 eV without RPBE)"}, "reaction_energy_eV": {"rev-vdW-DF2": -0.16, "r²SCAN+rVV10": -0.36, "optB88-vdW": -0.11, "RPBE": 0.12, "range": "0.48 eV, 256% of their mean size (0.25 eV without RPBE)", "signs": "differ, but only by RPBE's"}, "rates": {"about": "By transition-state theory, at kT/h over the highest in free energy of the top and the two sides, with no tunnelling, diffusion or count of equivalent paths. Where two fragments meet, a constant is per site, and is to be multiplied by both coverages. The adsorbate's atoms vibrate harmonically on a rigid slab, with imaginary modes and those under 50 cm⁻¹ raised to that, which understates the entropy of what is loosely bound.", "°C": [200, 300, 400], "forward": {"rev-vdW-DF2_zero_point_change_to_the_top_eV": -0.04, "rev-vdW-DF2_prefactor_over_the_top_at_300_°C_per_s": "2.8e+11", "log10_rate_constant_per_s": {"rev-vdW-DF2": [5.1, 6.2, 7.0], "r²SCAN+rVV10": [6.3, 7.2, 7.8], "optB88-vdW": [4.3, 5.6, 6.5], "RPBE": [1.7, 3.4, 4.6], "range": [4.6, 3.8, 3.2], "range_without_RPBE": [2.0, 1.6, 1.3]}}, "backward": {"rev-vdW-DF2_zero_point_change_to_the_top_eV": -0.02, "rev-vdW-DF2_prefactor_over_the_top_at_300_°C_per_s": "1.6e+12", "log10_rate_constant_per_s": {"rev-vdW-DF2": [4.0, 5.4, 6.4], "r²SCAN+rVV10": [3.0, 4.6, 5.7], "optB88-vdW": [3.7, 5.2, 6.3], "RPBE": [3.6, 5.1, 6.2], "range": [1.0, 0.8, 0.7], "range_without_RPBE": [1.0, 0.8, 0.7]}}}, "in_rev-vdW-DF2": {"apart": {"CH3C(C)O*": "C to 3 Ir", "CH3CO*": "C to 1 Ir; O to 1 Ir", "C*": "C to 3 Ir"}, "along_the_path": {"before": {"eV_against_the_top_on_the_structures_mesh": -0.51, "parting_C1–C2_Å": 1.47, "bonded": "C to 3 Ir; C to 1 Ir; O to 1 Ir"}, "top": {"eV_against_the_top_on_the_structures_mesh": 0.0, "parting_C1–C2_Å": 1.96, "bonded": "C to 3 Ir; C to 1 Ir; O to 1 Ir"}, "after": {"eV_against_the_top_on_the_structures_mesh": -0.78, "parting_C1–C2_Å": 3.84, "bonded": "C to 3 Ir; C to 1 Ir; O to 1 Ir"}}, "at_the_top": {"bonds_to_the_slab_Å": {"C1–Ir(s)": [1.93, 1.97, 2.08], "C2–Ir(s)": [2.06], "O7–Ir(s)": [2.13]}, "own_bonds_Å": {"C2–C3": 1.5, "C3–H4": 1.1, "C3–H5": 1.1, "C3–H6": 1.09, "C2–O7": 1.28}, "bader_charge_e": -0.61, "bader_charges_e": {"C1": -0.46, "C2": 0.69, "C3": 0.04, "H4": 0.05, "H5": 0.05, "H6": 0.04, "O7": -1.02}, "work_function_eV": {"clean": 5.75, "with_it": 5.24}, "d_band_centre_of_the_bonded_atoms_when_clean_eV": -2.13, "largest_move_of_a_slab_atom_Å": 0.13, "wavenumbers_cm-1": "340i 134 152 171 244 299 360 436 550 581 605 936 974 1073 1334 1346 1407 1411 2941 3004 3057", "structure_Å": "C1 0.00 0.00 1.19; C2 0.63 1.65 2.03; C3 -0.17 1.95 3.26; H4 -0.14 3.04 3.43; H5 0.29 1.45 4.13; H6 -1.21 1.63 3.14; O7 1.90 1.69 2.09; Ir(s) -1.50 -0.67 0.10; Ir(s) -0.11 1.78 0.11; Ir(s) 1.36 -0.75 0.03; Ir(s) 2.65 1.72 0.09"}}, "run_times": ["a search for a fragment's poses with the learned potential PET-MAD (103 atoms): 371 s on 16 vCPUs (AMD EPYC).", "a search for a step's saddles with the learned potential PET-MAD (103 atoms): 1,136 s on 16 vCPUs (AMD EPYC).", "rev-vdW-DF2 search for a saddle and its ends in our DFT code, with the learned potential PET-MAD choosing the steps (103 atoms): 959 s on 16 vCPUs (AMD EPYC).", "rev-vdW-DF2 relaxation of a slab in our DFT code (96 atoms): 58 s on 16 vCPUs (AMD EPYC).", "rev-vdW-DF2 single point on a slab in our DFT code, with a search for lower electronic states, 3 runs (96 to 103 atoms): 30 to 457 s each on 16 vCPUs (AMD EPYC).", "r²SCAN+rVV10 single point on a slab in our DFT code, with a search for lower electronic states, 2 runs (96 to 103 atoms): 206 to 217 s each on 16 vCPUs (AMD EPYC).", "optB88-vdW single point on a slab in our DFT code, with a search for lower electronic states, 2 runs (96 to 103 atoms): 52 to 178 s each on 16 vCPUs (AMD EPYC, Intel Xeon).", "RPBE single point on a slab in our DFT code, with a search for lower electronic states, 2 runs (96 to 103 atoms): 39 to 59 s each on 16 vCPUs (AMD EPYC).", "searches for saddles and their ends with a learned potential, and not DFT (103 atoms): 32 s on one shared H100.", "rev-vdW-DF2 force constants of an adsorbate by finite differences in our DFT code, 2 runs (103 atoms): 426 to 562 s each on 16 vCPUs (AMD EPYC)."]}